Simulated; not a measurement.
{"formula": "C4H6Cl2CuN2O2", "space_group": "Pc", "property": "orbital make-up of the electronic states", "method": {"name": "r²SCAN+rVV10, with Löwdin's projections of the states", "program": "our DFT code", "known_error": "In our tests on 61 crystals, our DFT code and VASP agreed within 0.05 eV on a centre and 1 point on a share nine times in ten, but another choice of orbitals often changes a share by 10 to 60% of itself, and typically moves a centre by 0.1 eV, or by 0.3 for an early metal's d and 0.7 for a metal's p."}, "notes": ["Our DFT code projects the states on free atoms' orbitals, made orthogonal by Löwdin's method, and our own script averages over energy, so counts and shares are approximate.", "A shell's centre is the mean energy of the middle 80% of its filled states, over all its element's atoms, and its marks are the means around their 10% and 90% points. Its count includes its share of the bonds, so a formally empty shell has one too.", "Energies are from the valence-band top, and states are counted down to −12 eV. A shell may have gaps between its marks, so its centre is a mean and needn't be a level. Weight in a distant band can pull a mark far out, and the centre too.", "The shares of the highest filled and the lowest empty state are means over any states that are degenerate with them. Those within 0.3 eV can differ, since a flatter band nearby can outweigh that state.", "The rest of the states lies in shells that aren't named, such as most elements' outer s, or in no orbital, as between the atoms. Most metals' empty p shells aren't projected on, so their neighbours' counts and shares take in part of that weight.", "The remaining notes are on the crystal's structure and ground state.", "r²SCAN binds monovalent Cu in oxides too weakly against divalent Cu and the metal, by about 0.1 eV for each Cu atom in our test against measurement. So it makes Cu₂O unstable against CuO and Cu, though the real one is stable. r²SCAN binds monovalent Cu in halides too weakly against divalent Cu and the metal, by 0.3 to 0.5 eV for each Cu atom in our tests against measurement. So it makes the real CuCl, CuBr and CuI unstable, and halides with less Cu too stable.", "Without a U, the gap in r²SCAN+rVV10 of a compound with moments on an open d shell can be several times too narrow.", "r²SCAN+rVV10 can choose the wrong magnetic order, or give one to a crystal that really has none."], "caution": "Some of these results are doubtful; see the notes after them.", "structure": {"cell": {"a": 9.477, "b": 3.724, "c": 11.87, "beta": 121.13}, "sites": [["Cu", "2a", -0.0005, 0.1833, 0.0009], ["C", "2a", 0.2884, -0.0047, 0.9818], ["C", "2a", 0.3541, 0.291, 0.177], ["C", "2a", 0.4528, 0.0748, 0.5255], ["C", "2a", 0.5674, 0.0373, 0.1502], ["O", "2a", 0.0579, 0.1205, 0.656], ["O", "2a", 0.3185, 0.4707, 0.2466], ["N", "2a", 0.2394, 0.1606, 0.0554], ["N", "2a", 0.5173, 0.2159, 0.2211], ["H", "2a", 0.1504, 0.2957, 0.6888], ["H", "2a", 0.1914, 0.0892, 0.3848], ["H", "2a", 0.4884, 0.2157, 0.4646], ["H", "2a", 0.6031, 0.3137, 0.3126], ["H", "2a", 0.6988, -0.0064, 0.1965], ["H", "2a", 0.9662, 0.2364, 0.6563], ["Cl", "2a", 0.7527, 0.2724, 0.9811], ["Cl", "2a", 0.9365, 0.4481, 0.3325]], "relaxed_in": "r²SCAN+rVV10", "starting_structure": "a measured one from the Crystallography Open Database"}, "values": {"filled_shells": {"Cu 3d": {"electrons_per_atom": 9.3, "centre_eV": -2.1, "lower_mark_eV": -4.0, "upper_mark_eV": -0.7}, "C 2p": {"electrons_per_atom": 2.4, "centre_eV": -5.8, "lower_mark_eV": -9.4, "upper_mark_eV": -2.1}, "O 2p": {"electrons_per_atom": 4.8, "centre_eV": -4.47, "lower_mark_eV": -8.4, "upper_mark_eV": -1.4}, "N 2p": {"electrons_per_atom": 3.4, "centre_eV": -5.74, "lower_mark_eV": -10.4, "upper_mark_eV": -1.6}, "H 1s": {"electrons_per_atom": 0.5, "centre_eV": -6.94, "lower_mark_eV": -9.4, "upper_mark_eV": -4.0}, "Cl 3p": {"electrons_per_atom": 5.6, "centre_eV": -1.76, "lower_mark_eV": -3.5, "upper_mark_eV": -0.5}}, "shares_within_0.3_eV_of_the_valence_band_top_percent": {"Cl 3p": 51, "Cu 3d": 27, "N 2p": 8, "O 2p": 7, "C 2p": 2, "H 1s": 1, "the rest": 4}, "shares_within_0.3_eV_of_the_conduction_band_bottom_percent": {"Cu 3d": 55, "Cl 3p": 26, "N 2p": 6, "O 2p": 5, "C 2p": 1, "H 1s": 1, "the rest": 6}, "shares_of_the_highest_filled_state_percent": {"Cl 3p": 52, "Cu 3d": 26, "N 2p": 8, "O 2p": 6, "C 2p": 2, "H 1s": 1, "the rest": 4}, "shares_of_the_lowest_empty_state_percent": {"Cu 3d": 56, "Cl 3p": 24, "N 2p": 6, "O 2p": 6, "C 2p": 1, "H 1s": 1, "the rest": 6}, "other_spins_edge_below_the_valence_band_top_eV": 0.29, "other_spins_edge_above_the_conduction_band_bottom_eV": 1.09, "top_and_bottom_have_opposite_spins": true}, "ground_state": {"method": "r²SCAN+rVV10", "program": "our DFT code", "energy_above_hull_meV_per_atom": 159, "magnetic_order": "ferromagnetic", "kind_of_order_is_decided_in_this_method": false}, "notes_on_the_results": {"notes": ["What a shell has below the lowest energy that is counted, as in the 2s bands of N, O and F, is left out, so its count can be short. That limit may run through a band here, so the marks and centres of N 2p may depend on it.", "The remaining notes are on the crystal's structure and ground state.", "The magnetic order is undecided, since the lowest states are too close to rank with confidence.", "The gap depends on the order: in r²SCAN+rVV10 and on the same k-points, another state, with opposed spins and no net moment, has a gap that is 0.05 eV wider."]}, "run_times": {"this_property": ["Our DFT code, r²SCAN+rVV10 single point with density of states (34 atoms, 63 k-points, 540-point k-mesh for the density of states, spin-polarised): 2.2 min on 16 vCPUs (AMD EPYC)."]}}